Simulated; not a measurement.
{"formula": "Sc4GeS2", "space_group": "Cmcm", "property": "surface energy and work function", "of": {"face": "(0 0 1)", "terminations": ["Sc, with S at 0.74 Å, Sc at 1.50 Å and ScGe at 3.04 Å beneath it as cut", "S, with Sc at 0.76 Å and ScGe at 2.31 Å beneath it as cut"]}, "method": {"name": "r²SCAN on a slab", "program": "dft", "known_error": "In our r²SCAN tests, work functions were 0.2 eV too low on average and up to 0.7 (37 faces of 16 crystals), and five elements' mean surface energies within 21% of measurement; compounds' are untested."}, "notes": ["The surface stress is rough: in our test on one face of a metal, it went from 0.8 to 1.9 N/m with the mesh and the thickness.", "The cut breaks 31.3 Sc–Sc (3.57 to 3.63 Å), 17.9 Sc–S (2.50 to 2.58 Å) and 4.5 Sc–Ge (3.31 Å) bonds per nm², for the two new faces together.", "The slab's two sides differ, so its energy and stress are their means, and any pair of numbers is in the order of the terminations.", "The slab is bare and stoichiometric. A learned potential (PET-OMat) chose its cut and starting positions, from which r²SCAN relaxed it, with its middle held. A reconstruction may have been missed, and no other thickness was tried."], "values": {"mean_surface_energy_J_per_m2": 1.16, "work_function_eV": [3.25, 4.26], "mean_tensile_surface_stress_averaged_over_directions_N_per_m": 1.1, "outer_atoms_move_out_from_slab_middle_A": [{"Sc": -0.6}, {"S": 0.07}]}, "structure": {"cell": {"a": 3.733, "b": 11.962, "c": 12.177}, "sites": [["Sc", "4a", 0, 0, 0], ["Sc", "4c", 0, 0.4458, 0.25], ["Sc", "8f", 0, 0.2715, 0.6231], ["Ge", "4c", 0, 0.1085, 0.25], ["S", "8f", 0, 0.3647, 0.0605]], "relaxed_in": "r²SCAN", "starting_structure": "a calculated one from the Alexandria database", "slab": {"atoms": 14, "thickness_A": 12.2, "surface_cell": {"a": 3.73, "b": 6.27, "gamma": 72.7}}}, "ground_state": {"method": "r²SCAN", "program": "dft", "energy_above_hull_meV_per_atom": 27, "magnetic_order": "none"}, "notes_on_the_results": {"notes": ["Another cut of this face gives 1.31 J/m²."]}, "run_times": {"this_property": ["The learned potential PET-OMat, first guess at the structure, which DFT may not use (14 atoms): 7 s on 4 vCPUs (Intel Xeon).", "The learned potential PET-OMat, screening and relaxations of candidate slabs, 3 runs (at most 112 atoms): from 32 s (1 face) to 4.2 min (14 faces) on 16 vCPUs (Intel Xeon), summing to 5.7 min.", "r²SCAN relaxation in a fixed cell (56 atoms, 15 k-points, cell with vacuum, 5 steps): 62 s on 16 vCPUs (AMD EPYC).", "r²SCAN single point, 2 runs: 81 s (14 atoms, 840 k-points) and 2.9 min (56 atoms, 35 k-points, cell with vacuum) on 4 vCPUs (Intel Xeon 6975P-C).", "r²SCAN relaxation in a fixed cell, 2 runs (cell with vacuum): 65 s (84 atoms, 12 k-points, 6 steps) and 78 s (28 atoms, 40 k-points, 5 steps) on 16 vCPUs (Intel Xeon).", "r²SCAN relaxation in a fixed cell (14 atoms, 60 k-points, cell with vacuum, 6 steps): 2.2 min on 4 vCPUs (Intel Xeon Platinum 8488C).", "r²SCAN single point, 4 runs: from 48 s (28 atoms, 450 k-points) to 95 s (14 atoms, 875 k-points) on 16 vCPUs (Intel Xeon), summing to 4.8 min.", "r²SCAN single point, 2 runs (14 atoms): 2.4 min (810 k-points) and 6.4 min (135 k-points, cell with vacuum) on 4 vCPUs.", "Together these used 4.7 vCPU-hours.", "These runs were for 4 cuts of its faces together."]}}